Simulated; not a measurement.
{"formula": "Li4CrPu3S8", "space_group": "R-3m", "property": "magnetic ordering temperature, exchange couplings and magnons", "method": {"name": "r²SCAN fit to collinear orders' energies, with a classical Monte Carlo", "program": "The DFT code and UppASD 6.0.2", "known_error": "On insulators in our tests, it came within a quarter of the measured ordering temperature for 8 of 17, and was mostly too high."}, "notes": ["These values belong to the calculated collinear order, which may well not be the real one, and another order would have others.", "The Curie–Weiss temperature is much rougher than an ordering temperature, and can have the wrong sign where couplings compete.", "For Cr, Mn, Fe and Ni, r²SCAN's couplings are about 1.2 to 2.2 times too strong (judging by Alaei et al., arXiv:2504.15764). Classical spins order too low, which partly hides that in the temperature.", "The remaining notes are on the crystal's structure and ground state.", "A partly filled 5f shell has several states in r²SCAN, and a calculation can end in one that is up to 0.1 eV per atom above the lowest, with another gap and another ranking of the magnetic orders.", "r²SCAN puts the filled 5f levels of plutonium too high and the empty ones too low, so the real gap may be much wider than r²SCAN's.", "The ground state's two gaps alone don't show whether spin–orbit coupling has inverted the bands.", "With spin–orbit coupling a gap in r²SCAN is usually too narrow, unless the bands are inverted, so it needn't be nearer the real one than the gap without.", "r²SCAN can choose the wrong magnetic order, or give one to a crystal that really has none."], "caution": "Some of these results are doubtful; see the notes after them.", "structure": {"cell": {"a": 7.782, "c": 18.369}, "sites": [["Li", "3a", 0, 0, 0], ["Li", "9e", 0.5, 0, 0], ["Cr", "3b", 0, 0, 0.5], ["Pu", "9d", 0.5, 0, 0.5], ["S", "6c", 0, 0, 0.2527], ["S", "18h", 0.1539, 0.8461, 0.5805]], "relaxed_in": "r²SCAN", "starting_structure": "a calculated one from the Alexandria database"}, "values": {"curie_temperature_K": null}, "ground_state": {"method": "r²SCAN", "program": "dft", "energy_above_hull_meV_per_atom": 56, "magnetic_order": "ferromagnetic", "kind_of_order_is_decided_in_this_method": false}, "notes_on_the_results": {"notes": ["Because of the f moments of Pu, none of the figures below is given as a value.", "The couplings are from the energies of collinear orders, with the relaxed crystal held. 21 runs were made, in cells of up to 32 atoms, of which 1 is left out, for moments that changed their sizes or directions. The k-meshes have 32 to 64 points.", "They are fitted to E = −Σ J e·e over pairs of unit vectors, so a positive J favours parallel spins. There are 12 couplings, out to 7.8 Å, which take in those of longer bonds. Of the couplings, 7 are too small to tell from none, and taken as none. The fit misses the energies by 1.7 meV per spin, where those energies span 52 meV per spin. With only 7 of the couplings it misses by 2.3, so the others may be standing in for something else, and the results are rough. The spins are Cr 3.0 and Pu 5.0 μB, by the orders' net moments. Spin–orbit coupling is left out, and the functional describes the f moments of Pu badly, so what follows may be far from the truth.", "The chief couplings in meV, each with the first atom's number of such neighbours: Cr–Pu +11.3 (6 at 3.89 Å); Pu–Pu +11.8 (4 at 3.89 Å), +7.4 (2 at 7.59 Å), −3.9 (4 at 7.59 Å), +5.4 (2 at 7.78 Å).", "All of one atom's couplings add up to: Cr +68.0, Pu +79.8 meV.", "Cooled in UppASD, the model ends in another collinear order, 0.66 meV per spin below this order. That gain is 1.7% of the cooled state's energy. In that state the Pu–Pu pairs at 7.59 Å that are parallel in this order have a mean cosine of −1.00. The gain is under twice what the fit misses its own energies by, so it doesn't show which state is really lower.", "In a classical Monte Carlo (UppASD) the cooled state orders at 181 K, against 304 K in mean field. That state isn't the collinear order that was calculated. In one direction its order has next to no stiffness, since its layers or chains are hardly coupled or since couplings cancel, and a lone layer or chain of such spins never quite orders. So the Monte Carlo's figure is only an estimate: the temperature at which the order spreads across the finite sample that was simulated, or across one of its layers. Whether and where the real crystal orders would depend on its anisotropy and on quantum fluctuations, which are left out. The Curie–Weiss temperature is +292 K for these classical spins.", "The fit has strong couplings of opposite signs at about 7.6 Å. They may stand in for a longer bond that it lacks, in which case its ordering temperature and magnons may be far off.", "With the same couplings, quantum spins that all had one S would have mean-field and Curie–Weiss temperatures (S + 1)/S times as large as these classical ones. But the model's moments differ in size, and if the real spins do too, no such factor holds.", "The remaining notes are on the crystal's structure and ground state.", "The ground state's moments on plutonium are the spins alone, without the orbital moments that spin–orbit coupling brings. The real moments on plutonium, and their order, may be quite different, or they may vanish.", "The magnetic order is undecided, since the lowest states are too close to rank with confidence.", "The gap depends on the order: in r²SCAN and on the same k-points, another state, with opposed spins and no net moment, has a gap that is 0.11 eV wider."]}, "run_times": {"this_property": ["r²SCAN single point, 2 runs (16 atoms, 4×4×4 k-mesh, spin-polarised): 1.9 to 2.5 min each on 4 vCPUs (Intel Xeon).", "r²SCAN single point, 19 runs (spin-polarised): from 51 s to 11 min (both of those: 32 atoms, 32 k-points) on 16 vCPUs (Intel Xeon), summing to 64 min.", "UppASD, classical Heisenberg Monte Carlo temperature scan with the model's ground state (4 spins and 24 couplings per cell, supercells of some thousands of spins): 43 s on 16 vCPUs (AMD EPYC).", "Together these used 18 vCPU-hours."]}}